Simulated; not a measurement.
{"formula": "ZrTi2N", "space_group": "Cmmm", "property": "surface energy and work function", "of": {"face": "(1 1 0)", "terminations": ["Zr, with Ti at 1.39 Å beneath it as cut", "Ti, with N at 0.66 Å beneath it as cut"]}, "method": {"name": "r²SCAN on a slab", "program": "dft", "known_error": "In our r²SCAN tests, work functions were 0.2 eV too low on average and up to 0.7 (37 faces of 16 crystals), and five elements' mean surface energies within 21% of measurement; compounds' are untested."}, "notes": ["The surface stress is rough: in our test on one face of a metal, it went from 0.8 to 1.9 N/m with the mesh and the thickness.", "The cut breaks 40.5 Zr–Ti (3.10 to 3.26 Å), 6.8 Ti–Ti (2.78 Å) and 6.8 Zr–N (2.33 Å) bonds per nm², for the two new faces together.", "The slab's two sides differ, so its energy and stress are their means, and any pair of numbers is in the order of the terminations.", "The slab is bare and stoichiometric. A learned potential (PET-OMat) chose its cut and starting positions, from which r²SCAN relaxed it, with its middle held. A reconstruction may have been missed, and no other thickness was tried."], "structure": {"cell": {"a": 4.665, "b": 8.489, "c": 3.058}, "sites": [["Zr", "2a", 0, 0, 0], ["Ti", "4j", 0, 0.3394, 0.5], ["N", "2b", 0.5, 0, 0]], "relaxed_in": "r²SCAN", "starting_structure": "a calculated one, made by putting other elements into a structure from the Materials Project or the Crystallography Open Database and relaxing it with the learned potential PET-OMat", "slab": {"atoms": 16, "thickness_A": 16.4, "surface_cell": {"a": 3.06, "b": 4.84, "gamma": 90.0}}}, "values": {"mean_surface_energy_J_per_m2": 2.38, "work_function_eV": [3.03, 3.17], "mean_tensile_surface_stress_averaged_over_directions_N_per_m": 1.6, "outer_atoms_move_out_from_slab_middle_A": [{"Zr": -0.17}, {"Ti": -0.12}]}, "ground_state": {"method": "r²SCAN", "program": "dft", "energy_above_hull_meV_per_atom": 0, "magnetic_order": "none"}, "notes_on_the_results": {"notes": ["Another cut of this face gives 2.34 J/m²."]}, "run_times": {"this_property": ["The learned potential PET-OMat, first guess at the structure, which DFT may not use (4 atoms): 9 s on 4 vCPUs (Intel Xeon).", "The learned potential PET-OMat, screening and relaxations of candidate slabs, 3 runs (at most 112 atoms): from 26 s (1 face) to 86 s (13 faces) on 16 vCPUs, summing to 2.5 min.", "r²SCAN relaxation in a fixed cell (28 atoms, 60 k-points, cell with vacuum, 4 steps): 24 s on 16 vCPUs (AMD EPYC).", "r²SCAN single point (28 atoms, 126 k-points, cell with vacuum): 28 s on 16 vCPUs (AMD EPYC 9R45).", "r²SCAN single point, 2 runs (4 atoms): 37 s (3,456 k-points) and 50 s (3,528 k-points) on 4 vCPUs.", "r²SCAN relaxation in a fixed cell, 3 runs (cell with vacuum, 5 steps): from 20 s (16 atoms, 96 k-points) to 66 s (32 atoms, 48 k-points) on 16 vCPUs (Intel Xeon), summing to 2.1 min.", "r²SCAN single point, 4 runs: from 13 s (8 atoms, 1,728 k-points) to 44 s (16 atoms, 216 k-points, cell with vacuum) on 16 vCPUs, summing to 1.9 min.", "r²SCAN single point (4 atoms, 3,456 k-points): 46 s on 4 vCPUs (Intel Xeon).", "Together these used 2.1 vCPU-hours.", "These runs were for 4 cuts of its faces together."]}}